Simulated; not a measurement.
{"formula": "MnAl2", "space_group": "C2/c", "property": "Bader charges", "method": {"name": "r²SCAN, with Bader's analysis of the density", "program": "our DFT code", "known_error": "In our tests on over 100 crystals, our DFT code's and VASP's mean charges of an element differed by 0.01 e in the median, and by about 0.3 e at most, in perchlorates, where our DFT code's match a calculation with all the electrons."}, "notes": ["A Bader charge is not an oxidation state: in a salt it's usually smaller, and in an alloy it also counts how the atoms share the space.", "Our own script averages the atoms' charges, and gives any maximum of the density on a bond between two like atoms of a non-metal or metalloid to those atoms.", "Electrons between the atoms, as in an electride, count as an atom's unless the density has a maximum there.", "The remaining notes are on the crystal's structure and ground state.", "r²SCAN can give a metal moments that are too large, or that the real one lacks, and can choose the wrong order."], "structure": {"cell": {"a": 4.767, "b": 8.077, "c": 4.787, "beta": 113.13}, "sites": [["Mn", "4e", 0, 0.0962, 0.25], ["Al", "4e", 0, 0.4272, 0.25], ["Al", "4e", 0, 0.7656, 0.25]], "relaxed_in": "r²SCAN", "starting_structure": "a calculated one from the Alexandria database"}, "values": {"mean_charges_e": {"Mn": -0.89, "Al": 0.45}, "mean_basin_volumes_Å3": {"Mn": 17.4, "Al": 12.5}}, "ground_state": {"method": "r²SCAN", "program": "our DFT code", "energy_above_hull_meV_per_atom": 32, "magnetic_order": "antiferromagnetic"}, "notes_on_the_results": {"notes": ["The remaining notes are on the crystal's structure and ground state.", "The crystal's relaxation began in space group Fddd with 6 atoms in the primitive cell, and didn't keep that symmetry."]}, "run_times": {"this_property": ["Our DFT code, r²SCAN single point with Bader charges (12 atoms, 540 k-points, spin-polarised): 29 s on 16 vCPUs (AMD EPYC)."]}}